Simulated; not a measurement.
{"formula": "Zn2TeSe", "space_group": "P3m1", "property": "relaxed structure and formation energy", "method": {"name": "r²SCAN+rVV10", "program": "dft", "known_error": "On compounds with a large volume per atom in our tests, it missed measured formation enthalpies by 0.06 eV per atom and volumes by 1.7% on average. Its competing phases and elements may have used one too. Put on one zero, their energies agreed within 0.13 meV per atom in nine of ten, but about one magnetic run in fifty ended in another state."}, "notes": ["A learned potential took the relaxation's first steps, and DFT finished it. No distortion of lower symmetry was looked for, except any that an order of spins or orbitals brings, so the crystal may be unstable against one.", "The values with spin–orbit coupling rest on a further run, with no atom moved. All the others leave it out.", "The hull is built from a list of measured and predicted phases of these elements, in the same method. Most of those were relaxed by a learned potential and then loosely by DFT, which in a few left the potential's cell as it was.", "A label such as Zn1 counts that element's sites, in the structure's order.", "The formation energy is relative to hcp Zn, trigonal Te and trigonal Se.", "Without spin–orbit coupling, a narrow gap in r²SCAN+rVV10 of a compound of Sb, Te, Hg or Tl can be too wide as well as too narrow.", "With spin–orbit coupling a gap in r²SCAN+rVV10 is usually too narrow, so it needn't be nearer the real one than the gap without."], "values": {"formation_energy_eV_per_atom": -0.645, "energy_above_hull_meV_per_atom": 36, "cohesive_energy_eV_per_atom": 2.79, "band_gap_eV": 1.0, "gap_is_direct": true, "least_direct_gap_eV": 1.0, "density_g_per_cm3": 5.54, "volume_Å3_per_atom": 25.26, "magnetic_order": "none", "formation_energy_with_spin_orbit_eV_per_atom": -0.64, "band_gap_with_spin_orbit_eV": 0.74, "least_direct_gap_with_spin_orbit_eV": 0.74, "dimensions_of_bonding": 3, "is_polar": true, "nearest_neighbours_Å": {"Zn–Se": 2.44, "Zn–Te": 2.59}, "neighbours": {"Zn1": "3 Se at 2.50 Å and 1 Te at 2.63 Å [ZnSe₃Te tetrahedron]", "Zn2": "1 Se at 2.44 Å and 3 Te at 2.59 Å [ZnSeTe₃ tetrahedron, angles 106 to 112°]", "Te": "4 Zn (3 at 2.59 and 1 at 2.63 Å)", "Se": "4 Zn (1 at 2.44 and 3 at 2.50 Å)"}, "shortest_distances_of_other_pairs_Å": {"Zn–Zn": 3.98}, "lowest_mixture_of_other_formulas": [{"formula": "ZnSe", "space_group": "F-43m", "share_of_atoms": 0.5, "formation_energy_eV_per_atom": -0.828, "structure_is_from": "the Materials Project"}, {"formula": "ZnTe", "space_group": "F-43m", "share_of_atoms": 0.5, "formation_energy_eV_per_atom": -0.534, "structure_is_from": "the Materials Project"}], "energy_above_that_mixture_meV_per_atom": 36}, "measured": ["Measured on ZnSe0.5Te0.5 (alloy, F-43m): band gap 2.12 eV.", "Measured on ZnSe0.5Te0.5 (alloy, F-43m): band gap 2.3 eV."], "structure": {"cell": {"a": 4.139, "c": 6.809}, "sites": [["Zn", "1a", 0, 0, 0], ["Zn", "1b", "1/3", "2/3", 0.4679], ["Te", "1a", 0, 0, 0.613], ["Se", "1b", "1/3", "2/3", 0.1092]], "relaxed_in": "r²SCAN+rVV10", "before_relaxation": {"source": "a calculated one from the Alexandria database", "space_group": "P3m1", "cell": {"a": 4.211, "c": 6.917}, "sites": [["Zn", "1a", 0, 0, 0], ["Zn", "1b", "1/3", "2/3", 0.4695], ["Te", "1a", 0, 0, 0.613], ["Se", "1b", "1/3", "2/3", 0.11]]}}, "notes_on_the_results": {"notes": ["Through its 1 Te and 3 Se, Zn1 shares corners with 12 Zn (Zn–Se/Te–Zn 107 to 112°). Through its 3 Te and 1 Se, Zn2 shares corners with 12 Zn (Zn–Se/Te–Zn 106 to 112°).", "Another structure of this formula, one from Alexandria in space group I-42d, lies 22 meV per atom below the crystal. That structure has a formation energy of −0.667 eV per atom and 25.1 Å³ per atom, and is listed with 8 atoms in its primitive cell. On its own mesh of k-points, that structure's gap is 1.8 eV in r²SCAN+rVV10.", "No moments survive from a start with parallel spins.", "The band gap is direct, at Γ."]}, "run_times": {"relaxation_and_ground_state": ["The learned potential PET-MAD, first guess at the structure, which DFT may not use (4 atoms): 19 s on 4 vCPUs (AMD EPYC).", "r²SCAN+rVV10 single point, 4 runs (4 atoms): from 4 s (144 k-points) to 8 s (576 k-points) on 4 vCPUs (AMD EPYC), summing to 27 s.", "r²SCAN+rVV10 relaxation (4 atoms, 240 k-points, 5 steps): 8 s on 4 vCPUs (AMD EPYC).", "r²SCAN+rVV10 single point with band energies, 2 runs (4 atoms, 288 k-points): 6 s (bands at 4 k-points) and 10 s (bands at 173 k-points) on 4 vCPUs (AMD EPYC).", "r²SCAN+rVV10+SOC single point with band energies (4 atoms, 144 k-points, bands at 6 k-points): 10 s on 4 vCPUs (AMD EPYC).", "r²SCAN+rVV10+SOC single point with band energies (4 atoms, 144 k-points, with a search for the band edges over many further k-points): 7 s on 16 vCPUs (AMD EPYC).", "Together these used 7.2 vCPU-minutes."]}}